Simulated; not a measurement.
{"formula": "Hf4Ta2Zn3C3", "space_group": "C2/c", "property": "relaxed structure and formation energy", "method": {"name": "r²SCAN", "program": "dft", "known_error": "On alloys and other crystals with few anions or none in our tests, it missed measured formation enthalpies by 0.05 eV per atom and volumes by 1.5% on average. Its competing phases and elements may have used any of our builds. Put on one zero, their energies agreed within 0.13 meV per atom in nine of ten, but about one magnetic run in fifty ended in another state."}, "notes": ["A learned potential took the relaxation's first steps, and DFT finished it. No distortion of lower symmetry was looked for, except any that an order of spins or orbitals brings, so the crystal may be unstable against one.", "The values with spin–orbit coupling rest on a further run, with no atom moved. All the others leave it out.", "The hull is built from a list of measured and predicted phases of these elements, in the same method. Most of those were relaxed by a learned potential and then loosely by DFT, which in a few left the potential's cell as it was.", "In our tests the cohesive energies of 22 transition metals missed by 0.4 eV per atom on average, and a compound carries its elements' errors in proportion.", "The states at the Fermi level are averaged over about 0.1 eV.", "A label such as Hf1 counts that element's sites, in the structure's order.", "Our list of phases has no other structure of this formula, so none was compared."], "values": {"formation_energy_eV_per_atom": -0.605, "energy_above_hull_meV_per_atom": 67, "cohesive_energy_eV_per_atom": 6.32, "band_gap_eV": 0.0, "states_at_fermi_level_per_eV_per_atom": 0.34, "unenhanced_sommerfeld_coefficient_mJ_per_K2_per_mol_of_atoms": 0.8, "density_g_per_cm3": 11.7, "volume_Å3_per_atom": 15.47, "magnetic_order": "none", "formation_energy_with_spin_orbit_eV_per_atom": -0.607, "band_gap_with_spin_orbit_eV": 0.0, "states_at_fermi_level_with_spin_orbit_per_eV_per_atom": 0.34, "dimensions_of_bonding": 3, "is_polar": false, "nearest_neighbours_Å": {"Ta–C": 2.14, "Hf–C": 2.26, "Zn–Zn": 2.66}, "neighbours": {"Hf1 and Hf2": "3 C at 2.26 to 2.29 Å, 3 Zn at 2.93 to 2.97 Å, 4 Ta at 3.05 to 3.27 Å and 5 Hf at 3.19 to 3.27 Å", "Ta": "3 C (1 at 2.14 and 2 at 2.17 Å), 3 Zn (2 at 2.80 and 1 at 2.81 Å), 1 Ta at 2.90 Å and 8 Hf (2 at 3.05, 4 at 3.21 and 2 at 3.27 Å)", "Zn1 and Zn2": "2 Zn at 2.66 to 2.67 Å, 2 Ta at 2.80 to 2.81 Å and 4 Hf at 2.93 to 2.97 Å", "C1": "2 Ta at 2.14 Å and 4 Hf at 2.29 Å [CTa₂Hf₄ octahedron, angles 87 to 93°]", "C2": "2 Ta at 2.17 Å and 4 Hf (2 at 2.26, 1 at 2.28 and 1 at 2.29 Å) [CTa₂Hf₄ octahedron, angles 84 to 95°]"}, "lowest_mixture_of_other_formulas": [{"formula": "Hf3Zn3C", "space_group": "Fd-3m", "share_of_atoms": 0.583, "formation_energy_eV_per_atom": -0.543, "structure_is_from": "the Materials Project"}, {"formula": "Ta2C", "space_group": "P-3m1", "share_of_atoms": 0.25, "formation_energy_eV_per_atom": -0.698, "structure_is_from": "the Materials Project"}, {"formula": "HfC", "space_group": "Fm-3m", "share_of_atoms": 0.167, "formation_energy_eV_per_atom": -1.086, "structure_is_from": "the Materials Project"}], "energy_above_that_mixture_meV_per_atom": 67}, "structure": {"cell": {"a": 9.675, "b": 5.583, "c": 14.135, "beta": 103.49}, "sites": [["Hf", "8f", 0.1158, 0.0787, 0.0951], ["Hf", "8f", 0.2152, 0.0859, 0.4049], ["Ta", "8f", 0.0582, 0.4147, 0.9204], ["Zn", "4e", 0, 0.8588, 0.25], ["Zn", "8f", 0.1375, 0.4458, 0.2492], ["C", "4c", 0.25, 0.25, 0], ["C", "8f", 0.0832, 0.2505, 0.5]], "relaxed_in": "r²SCAN", "before_relaxation": {"source": "a calculated one from the Open Quantum Materials Database", "space_group": "C2/c", "cell": {"a": 9.698, "b": 5.6, "c": 14.27, "beta": 103.3}, "sites": [["Hf", "8f", 0.1151, 0.079, 0.0937], ["Hf", "8f", 0.2161, 0.0857, 0.4063], ["Ta", "8f", 0.0584, 0.4149, 0.9204], ["Zn", "4e", 0, 0.8623, 0.25], ["Zn", "8f", 0.1396, 0.4421, 0.2492], ["C", "4c", 0.25, 0.25, 0], ["C", "8f", 0.0831, 0.2505, 0.5]]}}, "notes_on_the_results": {"notes": ["Through its 3 C, each Hf shares edges with 2 Hf and 1 Ta, and corners with 5 Hf (Hf–C–Hf 90 to 180°) and 4 Ta. Through its 3 C, Ta shares edges with 2 Hf and 1 Ta, and corners with 8 Hf and 1 Ta (Ta–C–Ta 180°). That count leaves out Zn.", "The formation energy is relative to hcp Hf, bcc Ta, hcp Zn and graphite.", "No lower state came from starting with parallel spins."]}, "run_times": {"relaxation_and_ground_state": ["The learned potential PET-MAD, first guess at the structure, which DFT may not use (24 atoms): 15 s on 4 vCPUs (AMD EPYC).", "r²SCAN single point, 5 runs (24 atoms): from 21 s (98 k-points, spin-polarised, light settings) to 48 s (243 k-points) on 16 vCPUs (Intel Xeon), summing to 2.4 min.", "r²SCAN relaxation (24 atoms, 120 k-points, 6 steps): 78 s on 16 vCPUs (Intel Xeon).", "r²SCAN single point with band energies (24 atoms, 144 k-points, bands at 164 k-points): 80 s on 16 vCPUs (Intel Xeon).", "r²SCAN single point with density of states (24 atoms, 54 k-points, 432-point k-mesh for the density of states): 37 s on 16 vCPUs (Intel Xeon).", "r²SCAN+SOC single point with density of states (24 atoms, 54 k-points, 432-point k-mesh for the density of states): 2.2 min on 16 vCPUs (Intel Xeon).", "Together these used 2.1 vCPU-hours."]}}